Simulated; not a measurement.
{"formula": "Na14Mg2Te9", "space_group": "P-3", "property": "point defect", "of": {"defect": "Pr on Na's site", "site": ["Na", "6g", 0.0241, 0.3498, 0.0891]}, "method": {"name": "HSE06 supercell at one k-point, with the atoms held where r²SCAN+rVV10 left them after a search in PBEsol, and corrected for its size, with the 4f electrons of Pr held in the core, as many as Pr³⁺ has", "program": "VASP 6.6.1, with our DFT code for the band gap and the permittivities, and pydefect 0.10.1 for the correction", "known_error": "This sort of defect wasn't checked systematically, but donors' levels deeper than 0.1 eV were 0.3 eV from measured ones on average, and anion vacancies' 0.5 eV; any level at which the 4f shell of Pr gains or loses an electron is missing, and so is any charge that needs one."}, "notes": ["Charges from +2 to 0 were calculated, in a supercell of 75 atoms whose images lie 15.1 Å apart. There, at one mean-value k-point, away from Γ, VASP relaxed 14 defect structures with PBEsol, and then, with r²SCAN+rVV10, the best at each charge that the defect held. A relaxation stops, often at its first step in the second functional, once it is predicted to gain under 4 meV more in the first or 8 meV in the second, and that gain is counted. One that runs out of steps may have up to 50 meV left. The size correction (after Kumagai and Oba) uses a static permittivity of 6.5 to 6.7 by axis. Of three sites it is on the one that is lowest at a charge of +2, by 0.11 and 0.13 eV in PBEsol. Its other charges were started only there, and on another site its levels may differ.", "Each charge's spin was chosen at a k-point that splits degenerate levels, and in PBEsol unless another came close there, so a higher one may be the true one. Only the nearest neighbours are listed, so longer bonds may be left out.", "The remaining notes are on the crystal's structure and ground state.", "The gap in r²SCAN+rVV10 is typically 20 to 30% too narrow, by our tests.", "With spin–orbit coupling a gap in r²SCAN+rVV10 is usually too narrow, so it needn't be nearer the real one than the gap without."], "caution": "Some of these results are doubtful; see the notes after them.", "values": {"host_band_gap_eV": 3.03, "stable_charges": [2, 1, 0], "further_charges_may_be_stable": true, "transition_levels": [{"charges": "+2/+1", "above_valence_band_eV": 2.13, "below_conduction_band_eV": 0.9}, {"charges": "+1/0", "above_valence_band_eV": 2.94, "below_conduction_band_eV": 0.09}]}, "structure": {"cell": {"a": 8.786, "c": 12.303}, "sites": [["Na", "2c", 0, 0, 0.251], ["Na", "6g", 0.0241, 0.3498, 0.0891], ["Na", "6g", 0.0538, 0.682, 0.4078], ["Mg", "2d", "1/3", "2/3", 0.7422], ["Te", "1a", 0, 0, 0], ["Te", "2d", "1/3", "2/3", 0.9715], ["Te", "6g", 0.0465, 0.6938, 0.6629]], "relaxed_in": "r²SCAN+rVV10", "starting_structure": "a calculated one from the Alexandria database"}, "ground_state": {"method": "r²SCAN+rVV10", "program": "our DFT code", "energy_above_hull_meV_per_atom": 7, "magnetic_order": "none"}, "notes_on_the_results": {"notes": ["VASP then ran HSE06 on three of the defect's structures and on the perfect cell, with the atoms held. Those are the states that were stable in r²SCAN or might become so, and the hybrid hasn't tested any other charge. The valence-band top is the perfect cell's highest level, moved by r²SCAN's step from its k-point to the true top, and the gap of 3.0 eV is HSE06's by our DFT code. These values leave out spin–orbit coupling, which narrows the ground state's gap by 0.23 eV.", "As the Fermi level rises through the gap, the defect's charge goes from +2 to +1, then 0. (+2/+1) lies 2.13 eV above the valence-band top and 0.90 eV below the conduction-band bottom. (+1/0) lies 2.94 eV above the valence-band top and 0.09 eV below the conduction-band bottom. No negative state was found to be stable in the gap.", "Counting from the valence-band top, the study from r²SCAN+rVV10's energies, in the same gap, has (+2/+1) at 2.08 eV; (+1/0) at 2.86 eV.", "At a charge of +2, it has 4 Te at 3.06 Å, 1 Mg at 3.83 Å and 1 Na at 3.89 Å, where Na had 4 Te at 3.10 to 3.17 Å, 4 Na at 3.58 to 3.70 Å and 1 Mg at 3.71 Å (of which 3 Na are now 3.81 to 3.97 Å away). At a charge of +1, with one unpaired electron and 88% of the atoms' spin on one Pr, it has 4 Te at 3.07 to 3.24 Å and 4 Na at 3.70 to 3.84 Å, where Na had 4 Te at 3.10 to 3.17 Å, 4 Na at 3.58 to 3.70 Å and 1 Mg at 3.71 Å (of which 1 Mg is now 4.00 Å away). At a charge of 0, with two unpaired electrons and 86% of the atoms' spin on one Pr, it has 4 Te at 3.17 to 3.36 Å and 4 Na at 3.53 to 3.89 Å, where Na had 4 Te at 3.10 to 3.17 Å, 4 Na at 3.58 to 3.70 Å and 1 Mg at 3.71 Å (of which 1 Mg is now 3.93 Å away).", "The 4f electrons of Pr are held in the core, so any band edge, level or trapping that they would bring is left out. No run was made at a negative charge, since the search stops where PBEsol shows no level of the defect's own for more electrons, so such a state isn't ruled out.", "HSE06 often makes so wide a gap too narrow, by a few tenths of an eV or, in the widest, by over 2 eV, so levels may lie further from one edge or both than is given, and one just inside the true gap may be missed.", "The remaining notes are on the crystal's structure and ground state.", "The ground state's band edges weren't searched for again with spin–orbit coupling, so its gap with that may be too wide."]}, "run_times": {"this_property": ["Our DFT code, r²SCAN single point (25 atoms, 18 k-points): 22 s on 4 vCPUs (Intel Xeon).", "Our DFT code, r²SCAN single point (25 atoms, 48 k-points): 14 s on 16 vCPUs (Intel Xeon).", "Our DFT code, r²SCAN single point with band energies, 3 runs (25 atoms): from 15 s (24 k-points, bands at 4 k-points) to 28 s (18 k-points, bands at 37 k-points) on 16 vCPUs (Intel Xeon), summing to 67 s.", "Our DFT code, HSE06 single point with band energies (25 atoms, 18 k-points, bands at 2 k-points): 3.5 min on 32 vCPUs (Intel Xeon).", "Our DFT code, r²SCAN DFPT Γ-point phonons, permittivity and Born charges with their ground state (25 atoms, 18 k-points, further k-points of its own for the field's response): 3.1 min on 16 vCPUs (Intel Xeon).", "pydefect, finite-size charge corrections, 12 runs: 2 s each on 4 vCPUs, summing to 24 s.", "Its runs, timed or not, include those on the perfect crystal, and the semilocal search for the defect's structures."]}}